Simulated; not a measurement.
{"formula": "Ba2PdPt3Ga4", "space_group": "P-4m2", "property": "plasma frequency and Fermi velocity", "method": {"name": "r²SCAN", "program": "The DFT code and BoltzTraP2 26.3.1", "known_error": "In our tests on 28 metals, its plasma frequencies missed the measured ones by 13% in the median and were mostly too high, most of all in the magnets Fe and FeSn, at 1.7 and 2.6 times the measured."}, "notes": ["BoltzTraP2 interpolated the bands from 105 irreducible k-points. The sums over the Fermi surface are at 300 K, without spin–orbit coupling. The plasma frequency is Drude's, unscreened. All electrons are taken to have one mean free path λ, which isn't calculated. Correlations that make electrons heavier are left out."], "values": {"plasma_frequency_eV": 4.11, "rms_fermi_velocity_1e5_m_per_s": 5.19, "resistivity_times_mean_free_path_1e-16_ohm_m2": 15.7, "lowest_plasma_frequency_eV": 2.43, "highest_plasma_frequency_eV": 4.73, "resistivity_times_mean_free_path_along_best_axis_1e-16_ohm_m2": 11.7, "resistivity_times_mean_free_path_along_worst_axis_1e-16_ohm_m2": 48.3}, "structure": {"cell": {"a": 4.515, "c": 10.317}, "sites": [["Ba", "2g", 0, 0.5, 0.2465], ["Pd", "1a", 0, 0, 0], ["Pt", "1b", 0.5, 0.5, 0], ["Pt", "2g", 0, 0.5, 0.6245], ["Ga", "1c", 0.5, 0.5, 0.5], ["Ga", "1d", 0, 0, 0.5], ["Ga", "2g", 0, 0.5, 0.8824]], "relaxed_in": "r²SCAN", "starting_structure": "a calculated one from the Alexandria database"}, "ground_state": {"method": "r²SCAN", "program": "dft", "energy_above_hull_meV_per_atom": 26, "magnetic_order": "none"}, "notes_on_the_results": {"notes": ["The plasma frequency is 4.73 eV in the ab plane and 2.43 along c, with a root mean square of 4.11. On their own k-mesh, these sums have 0.51 states per eV and atom at the Fermi level.", "The resistivity times λ is 11.7 × 10⁻¹⁶ Ω m² in the ab plane and 48.3 along c, with a harmonic mean of 15.7."]}, "run_times": {"this_property": ["r²SCAN single point with band energies (10 atoms, 216 k-points, bands at 50 k-points): 34 s on 4 vCPUs (AMD EPYC).", "r²SCAN single point with band energies, 2 runs (10 atoms, 216 k-points): 18 s (bands at 105 k-points) and 38 s (bands at 320 k-points) on 16 vCPUs (AMD EPYC).", "BoltzTraP2, band interpolation and Boltzmann transport, 2 runs (10 atoms, 10 bands): 5 s (50 irreducible k-points) and 5 s (105 irreducible k-points) on 4 vCPUs (AMD EPYC).", "Together these used 18 vCPU-minutes."]}}